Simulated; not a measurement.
{"formula": "Sc2AuZn16", "space_group": "R3m", "property": "optical response and colour of a metal", "method": {"name": "r²SCAN", "program": "dft", "known_error": "In our tests on 21 metals, its reflectance near 633 nm missed the measured one by 4 percentage points in the median, but by 19 to 28 in copper, TiN and AuAl₂, and in an earlier test by 38 in VN."}, "notes": ["The spectrum is that of independent particles, without local fields or spin–orbit coupling. The free electrons' damping isn't calculated, but taken as 0.1 eV. The transitions between bands are smeared by 0.1 eV, and their lifetimes, which would smooth peaks and dips, are left out.", "A reflectance is a flat surface's at normal incidence, and the colour is that of its mirror reflection in daylight. They and ε are means over polarisations. The film is free-standing and has that mean ε, and the sunlight is AM1.5G. The sphere is far smaller than the wavelength, and a value for a range is a mean over photon energy. The dip is the lowest clear local minimum from 390 to 750 nm, and its place is only rough.", "The lowest plasmon is taken as the first energy at which ε₁ rises through zero with an ε₂ under 2, or under 5 if that zero is sharp. The strongest peak of energy loss can lie far higher. Over 8 eV ε₁ often grazes zero, so the plasmon can be many eV wide, and another zero could have counted. Its energy hasn't been tested against measurement."], "structure": {"cell": {"a": 8.767, "c": 12.89}, "sites": [["Sc", "3a", 0, 0, 0], ["Sc", "3a", 0, 0, 0.33], ["Au", "3a", 0, 0, 0.5631], ["Zn", "3a", 0, 0, 0.7701], ["Zn", "9b", 0.1607, 0.8393, 0.1515], ["Zn", "9b", 0.1687, 0.8313, 0.4993], ["Zn", "9b", 0.1723, 0.8277, 0.8469], ["Zn", "18c", 0.0312, 0.3639, 0.3323]], "relaxed_in": "r²SCAN", "starting_structure": "a calculated one from the Alexandria database"}, "values": {"unscreened_plasma_energy_of_free_electrons_eV": 3.82, "polarisation_of_plasmon_and_onset": "none, as they are those of the mean ε", "lowest_plasmon_eV": 12.63, "interband_onset_eV": null, "reflectance_percent": {"450 nm": 60, "550 nm": 56, "633 nm": 54, "650 nm": 55}, "permittivity_at_633_nm": {"ε1": 2.0, "ε2": 23}, "dip_in_reflectance": {"wavelength_nm": 620, "reflectance_percent": 54}, "interband_ε2": {"0.5 eV": 134, "0.75 eV": 67, "1 eV": 39, "1.25 eV": 27, "1.5 eV": 23, "2 eV": 23, "3 eV": 25, "5 eV": 5.2}, "colour_CIELAB": {"L*": 79, "a*": 1, "b*": -4, "C*": 4}, "sunlight_absorbed_by_an_opaque_piece_percent": 36, "daylight_through_a_10_nm_film_percent": 18, "width_of_hyperbolic_range_eV": 0.0, "absorption_of_a_small_sphere_in_water_um2_per_um3": {"400 to 700 nm": 10, "700 to 1350 nm": 5.1}, "mean_interband_ε2_from_800_to_2500_nm": 50}, "ground_state": {"method": "r²SCAN", "program": "dft", "energy_above_hull_meV_per_atom": 2, "magnetic_order": "none"}, "notes_on_the_results": {"notes": ["The mean ε₁ first rises through zero at 1.76 eV, but with an ε₂ of 23 that is too damped to count as a plasmon. The lowest zero that is sharp, or has little loss, is the plasmon at 12.63 eV.", "Up to 8 eV, the mean ε₂ of the transitions between bands has a local peak of 27 at 2.7 eV. It is already over 1 at 0.3 eV, the lowest energy that is looked at, so no onset is given. A clear window, in which it stays under 1 just above the plasmon, is looked for only where the plasmon lies under 5 eV.", "At 633 nm, depending on the polarisation, it reflects 55% across c and 53% along c, a contrast of 2 points.", "The absorption of a small sphere of it in water has no strong, clear peak between 0.5 and 5 eV, but rises to 59 μm² per μm³ by 5 eV. The sphere's plasmon needs ε₁ near −3.5 and a small ε₂.", "From 1.69 eV to 1.87 eV, ε₁ is negative for one polarisation and positive for another, and that is the widest of several such stretches. But to count as hyperbolic it has to be larger in size than ε₂ in both, and no such range is 0.05 eV wide. Within that stretch it comes nearest at 1.80 eV, where ε is 1.3 + 23i across c and −1.3 + 21i along c."]}, "run_times": {"this_property": ["r²SCAN single point with independent-particle optics (19 atoms, 200 k-points, 215 bands, k·p interpolation between the k-points): 3.5 min on 4 vCPUs (AMD EPYC)."]}}